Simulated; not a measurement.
{"material": "amorphous Ga₂Zr₂O₇ on InGaAs₂", "family": "amorphous insulators on silicon, germanium and other cubic channels", "design": {"channel": "InGaAs2", "host": "Ga", "guest": "Zr", "share": 0.5, "nitrogen": 0}, "what": "one cell of amorphous Ga₂Zr₂O₇", "formula": "Ga20Zr20O70", "method": "Quenched from the melt with the learned potential PET-MAD, which also gave the vibrations, and relaxed with its cell in r²SCAN (our DFT code). The gap with vibrations is from one snapshot, so its difference from the gap at rest is noisy. A gap is at Γ. It passes over one filled level for every 20 anions, and up to as many empty ones that are spread over fewer than ten atoms. The optical permittivity is from r²SCAN in VASP.", "check_against_measurements": {"summary": "This method failed its check, against internal photoemission from one group on 12 channels and photoemission from seven groups on silicon. Between channels, a change in the insulator's conduction edge over the channel's valence edge was 0.68 eV off (root mean square), where 0.5 was allowed and predicting no change gives 0.70. A change of insulator was 0.69 eV off for electrons, against 0.64, and 0.87 for holes, against 0.92. Without silica, both were about twice as far off as predicting no change. Against internal photoemission, the conduction edges of insulators other than silica lay 0.5 eV too low on silicon, on average, and 0.5 eV too high on germanium. Barriers for holes were 0.7 eV too high on average, and Al₂O₃'s and HfO₂'s on silicon 0.9 to 2.3 eV too high. Nine of the alloy channels weren't compared, SiGe among them. The channel's gap, which the barrier for electrons subtracts, is unchecked, as are the density, the permittivity and the bonds.", "properties": {}}, "caveats": ["By our own rule, a cell is partly crystallised if its cations' strongest Bragg peak is over half a perfect crystal's. Glassy ones have 0.15 to 0.4 of it, and some lie between.", "The hybrid's gaps of these glasses can miss those of real films by about 2 eV either way. Silica's is 9.9 eV against a measured 8.9 (Afanas'ev and Stesmans, 2000)."], "quench_ps": 13.8, "partly_crystallised": false, "density_g_cm3": 4.694, "optical_permittivity_zz": 3.623, "gap_ev": {"r2scan": 3.812, "hse06": 4.902, "dielectric_dependent_pbe0": 5.9, "dielectric_dependent_pbe0_with_vibrations": 5.423}, "cations": {"Ga": {"anions_around": 4.45, "median_bond_angstrom": 1.882}, "Zr": {"anions_around": 6.45, "median_bond_angstrom": 2.133}}, "largest_force_left_ev_angstrom": 0.021, "structure_from_learned_potential": {"lattice_angstrom": [[11.572, 0.0, 0.0], [0.0, 11.572, 0.0], [0.0, 0.0, 11.572]], "sites_fractional": [["Ga", 0.3874, 0.4046, 0.8869], ["O", 0.3055, 0.2069, 0.4622], ["O", 0.1095, 0.7543, 0.2742], ["Zr", 0.0975, 0.7237, 0.0886], ["O", 0.1697, 0.0253, 0.5944], ["Zr", 0.1549, 0.8324, 0.5632], ["O", 0.2176, 0.4811, 0.5726], ["O", 0.5359, 0.9374, 0.6262], ["Zr", 0.7443, 0.6581, 0.4149], ["O", 0.4391, 0.0107, 0.4046], ["O", 0.2079, 0.5383, 0.3315], ["O", 0.508, 0.7472, 0.0623], ["O", 0.0339, 0.4518, 0.4416], ["Zr", 0.0493, 0.5423, 0.6061], ["O", 0.1072, 0.9751, 0.8665], ["Ga", 0.734, 0.1762, 0.4671], ["O", 0.2448, 0.3741, 0.9548], ["Zr", 0.1207, 0.7863, 0.8256], ["O", 0.0403, 0.4795, 0.7621], ["O", 0.65, 0.5044, 0.4492], ["Zr", 0.2043, 0.9849, 0.0429], ["O", 0.7709, 0.0503, 0.564], ["O", 0.8236, 0.7951, 0.4744], ["Zr", 0.3701, 0.6576, 0.9918], ["O", 0.418, 0.3732, 0.3904], ["Ga", 0.0811, 0.396, 0.1599], ["O", 0.045, 0.3588, 0.0084], ["Ga", 0.7386, 0.1351, 0.9197], ["O", 0.9668, 0.7755, 0.8961], ["Zr", 0.3021, 0.6838, 0.3148], ["O", 0.2989, 0.1426, 0.9999], ["O", 0.4387, 0.8177, 0.2869], ["Zr", 0.3438, 0.5923, 0.6464], ["Ga", 0.7885, 0.8262, 0.142], ["Zr", 0.8735, 0.3216, 0.0408], ["O", 0.0616, 0.8976, 0.1048], ["Ga", 0.2012, 0.0534, 0.7509], ["Ga", 0.8336, 0.8586, 0.8754], ["O", 0.8015, 0.4736, 0.0516], ["O", 0.2299, 0.971, 0.2215], ["O", 0.1176, 0.1844, 0.8112], ["O", 0.28, 0.8188, 0.4402], ["Ga", 0.1681, 0.2368, 0.9592], ["O", 0.771, 0.1763, 0.0848], ["O", 0.535, 0.9433, 0.8762], ["Zr", 0.5611, 0.3348, 0.67], ["Ga", 0.8634, 0.5769, 0.1468], ["O", 0.7052, 0.7144, 0.2325], ["O", 0.4656, 0.287, 0.8135], ["O", 0.4676, 0.5909, 0.2629], ["Ga", 0.5691, 0.8931, 0.0246], ["Ga", 0.7731, 0.4389, 0.548], ["O", 0.1703, 0.6762, 0.6818], ["Ga", 0.9924, 0.0993, 0.895], ["O", 0.582, 0.2256, 0.5346], ["O", 0.082, 0.1028, 0.3444], ["Ga", 0.1709, 0.1255, 0.477], ["O", 0.8633, 0.5751, 0.3067], ["O", 0.0971, 0.264, 0.504], ["O", 0.2276, 0.8245, 0.9741], ["O", 0.6387, 0.1497, 0.3349], ["Zr", 0.0369, 0.5985, 0.3452], ["Zr", 0.0525, 0.9403, 0.2807], ["O", 0.7137, 0.3927, 0.6855], ["O", 0.4454, 0.5073, 0.9874], ["O", 0.0406, 0.5509, 0.1588], ["O", 0.6463, 0.1279, 0.7771], ["O", 0.7776, 0.8839, 0.7241], ["Zr", 0.8889, 0.9072, 0.5721], ["Ga", 0.5477, 0.7185, 0.216], ["O", 0.3842, 0.6121, 0.4647], ["O", 0.5964, 0.7452, 0.4392], ["O", 0.2435, 0.8795, 0.7235], ["O", 0.4216, 0.9699, 0.091], ["O", 0.8618, 0.5683, 0.5499], ["Zr", 0.7529, 0.0751, 0.2237], ["O", 0.0688, 0.6833, 0.4926], ["Ga", 0.4389, 0.1323, 0.078], ["Ga", 0.671, 0.9982, 0.6826], ["O", 0.8735, 0.9387, 0.2292], ["Ga", 0.3882, 0.9732, 0.2542], ["O", 0.8532, 0.0165, 0.9058], ["Ga", 0.4923, 0.1198, 0.8438], ["O", 0.7273, 0.8285, 0.9902], ["O", 0.4729, 0.4726, 0.6337], ["O", 0.934, 0.3281, 0.2096], ["O", 0.0746, 0.1252, 0.0358], ["Zr", 0.2281, 0.38, 0.4285], ["O", 0.9118, 0.7227, 0.1173], ["O", 0.1488, 0.322, 0.2781], ["Zr", 0.4666, 0.8442, 0.4784], ["O", 0.8276, 0.3084, 0.476], ["O", 0.4097, 0.7593, 0.6215], ["O", 0.0125, 0.8472, 0.6776], ["O", 0.399, 0.721, 0.8348], ["Zr", 0.9789, 0.2635, 0.3719], ["O", 0.5643, 0.1532, 0.9845], ["O", 0.1574, 0.6284, 0.9386], ["Ga", 0.1538, 0.4835, 0.8683], ["O", 0.3009, 0.5028, 0.7929], ["O", 0.6523, 0.9453, 0.159], ["Ga", 0.4948, 0.5127, 0.4033], ["O", 0.8693, 0.231, 0.8897], ["O", 0.859, 0.1326, 0.3546], ["O", 0.3634, 0.0567, 0.775], ["Zr", 0.419, 0.8739, 0.7568], ["O", 0.4205, 0.1574, 0.2291], ["O", 0.2696, 0.6761, 0.1395], ["Zr", 0.466, 0.1952, 0.3924], ["O", 0.0282, 0.9095, 0.4558]]}, "structure_after_r2scan": {"lattice_angstrom": [[11.27, 0.32, -0.236], [0.32, 11.578, -0.153], [-0.236, -0.153, 11.78]], "sites_fractional": [["Ga", 0.3887, 0.4037, 0.8931], ["O", 0.3186, 0.2092, 0.4773], ["O", 0.1103, 0.7481, 0.2696], ["Zr", 0.0858, 0.7082, 0.0841], ["O", 0.1658, 0.0273, 0.5962], ["Zr", 0.1696, 0.8314, 0.5638], ["O", 0.2324, 0.4868, 0.5772], ["O", 0.5284, 0.931, 0.6293], ["Zr", 0.7496, 0.6525, 0.4243], ["O", 0.4445, 0.0086, 0.4006], ["O", 0.221, 0.539, 0.3361], ["O", 0.5042, 0.7429, 0.0519], ["O", 0.0436, 0.4594, 0.4403], ["Zr", 0.0556, 0.5519, 0.5992], ["O", 0.0912, 0.9734, 0.8681], ["Ga", 0.7431, 0.1765, 0.4706], ["O", 0.2356, 0.3683, 0.9285], ["Zr", 0.1169, 0.7916, 0.823], ["O", 0.0387, 0.49, 0.7508], ["O", 0.6554, 0.5018, 0.4525], ["Zr", 0.2039, 0.9784, 0.0379], ["O", 0.7672, 0.0493, 0.5656], ["O", 0.8335, 0.791, 0.4637], ["Zr", 0.3642, 0.6596, 0.9695], ["O", 0.4219, 0.3743, 0.3932], ["Ga", 0.0819, 0.3895, 0.1709], ["O", 0.0396, 0.348, 0.0232], ["Ga", 0.7215, 0.1353, 0.9321], ["O", 0.9647, 0.7731, 0.8986], ["Zr", 0.3009, 0.6856, 0.3036], ["O", 0.2918, 0.1414, 0.9995], ["O", 0.4425, 0.8124, 0.2822], ["Zr", 0.3553, 0.6021, 0.652], ["Ga", 0.7904, 0.8319, 0.1376], ["Zr", 0.8632, 0.3224, 0.0555], ["O", 0.0726, 0.8823, 0.0997], ["Ga", 0.1841, 0.0541, 0.7546], ["Ga", 0.8248, 0.8578, 0.8727], ["O", 0.7798, 0.4734, 0.0666], ["O", 0.2339, 0.9718, 0.2137], ["O", 0.0926, 0.1816, 0.8159], ["O", 0.268, 0.8333, 0.4159], ["Ga", 0.1548, 0.2375, 0.9583], ["O", 0.7648, 0.1811, 0.0983], ["O", 0.5293, 0.9449, 0.8778], ["Zr", 0.5699, 0.3291, 0.6764], ["Ga", 0.8161, 0.5901, 0.1599], ["O", 0.7024, 0.7068, 0.2214], ["O", 0.4663, 0.2901, 0.812], ["O", 0.4711, 0.5837, 0.2624], ["Ga", 0.5657, 0.8876, 0.0212], ["Ga", 0.7767, 0.4367, 0.5567], ["O", 0.1753, 0.6791, 0.6856], ["Ga", 0.9749, 0.0981, 0.9023], ["O", 0.5894, 0.2292, 0.535], ["O", 0.0966, 0.0993, 0.3527], ["Ga", 0.1848, 0.1275, 0.4867], ["O", 0.8651, 0.5703, 0.31], ["O", 0.1049, 0.2701, 0.5086], ["O", 0.2569, 0.833, 0.9472], ["O", 0.6435, 0.1457, 0.3398], ["Zr", 0.0429, 0.6003, 0.3388], ["Zr", 0.0697, 0.9343, 0.2841], ["O", 0.7239, 0.3881, 0.6892], ["O", 0.4403, 0.5059, 0.9982], ["O", 0.057, 0.5458, 0.1629], ["O", 0.6351, 0.1271, 0.7757], ["O", 0.7804, 0.8851, 0.7203], ["Zr", 0.8937, 0.9078, 0.562], ["Ga", 0.5398, 0.705, 0.2012], ["O", 0.3958, 0.6288, 0.4668], ["O", 0.6015, 0.7472, 0.4498], ["O", 0.2335, 0.8875, 0.7317], ["O", 0.4244, 0.9696, 0.0911], ["O", 0.8614, 0.5678, 0.5558], ["Zr", 0.7587, 0.0754, 0.2272], ["O", 0.0778, 0.6864, 0.4887], ["Ga", 0.4352, 0.1309, 0.0796], ["Ga", 0.6667, 0.999, 0.6784], ["O", 0.8868, 0.9371, 0.2248], ["Ga", 0.3951, 0.9711, 0.2508], ["O", 0.8375, 0.0137, 0.9183], ["Ga", 0.4815, 0.1244, 0.8414], ["O", 0.7243, 0.8218, 0.986], ["O", 0.4827, 0.4735, 0.6374], ["O", 0.9331, 0.3283, 0.2197], ["O", 0.0688, 0.1197, 0.0368], ["Zr", 0.2341, 0.3818, 0.4352], ["O", 0.9044, 0.7108, 0.1206], ["O", 0.1567, 0.3153, 0.287], ["Zr", 0.4588, 0.8431, 0.4739], ["O", 0.836, 0.3061, 0.4816], ["O", 0.367, 0.783, 0.6067], ["O", 0.0167, 0.8467, 0.6707], ["O", 0.42, 0.7112, 0.8095], ["Zr", 0.9856, 0.2596, 0.3756], ["O", 0.5571, 0.1546, 0.984], ["O", 0.1619, 0.6344, 0.9334], ["Ga", 0.1588, 0.4923, 0.8516], ["O", 0.3128, 0.5181, 0.8013], ["O", 0.6577, 0.9465, 0.156], ["Ga", 0.4964, 0.5133, 0.4051], ["O", 0.8485, 0.2304, 0.9043], ["O", 0.8682, 0.1278, 0.3605], ["O", 0.3515, 0.0625, 0.7739], ["Zr", 0.4142, 0.8776, 0.7562], ["O", 0.4231, 0.1583, 0.2287], ["O", 0.2733, 0.6832, 0.128], ["Zr", 0.4704, 0.1952, 0.3915], ["O", 0.0303, 0.9101, 0.4526]]}, "run_times": ["r²SCAN and HSE06 on the channel's crystal in our DFT code (8 atoms): 279 s on 16 vCPUs (AMD EPYC).", "melt, quench and vibrations of the glass with PET-MAD, 6 runs (110 atoms): 1,661 to 1,994 s each on 4 vCPUs (AMD EPYC).", "r²SCAN relaxation of the glass in our DFT code, 6 runs (110 atoms): 145 to 671 s each on 16 vCPUs (AMD EPYC, Intel Xeon).", "levels of the glass in our DFT code, once with HSE06 and twice with dielectric-dependent PBE0, 6 runs (110 atoms): 253 to 833 s each on 16 vCPUs (AMD EPYC, Intel Xeon).", "melt and quench of the insulator on the channel with PET-MAD, 10 runs (254 atoms): 651 to 1,298 s each on 16 vCPUs (AMD EPYC, Intel Xeon).", "r²SCAN relaxation of the stack in our DFT code, 10 runs (254 atoms): 235 to 556 s each on 16 vCPUs (AMD EPYC, Intel Xeon)."]}